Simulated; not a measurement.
{"defect": "As in place of Ga (an antisite)", "place": "6.3 Å into the GaAs from interface 1, the (001) interface of GaAs under In₀.₅Ga₀.₅P", "stack": "In₀.₅Ga₀.₅P on GaAs(001)", "series": ["As on the Ga site of GaAs in a stack of In₀.₅Ga₀.₅P on GaAs(001), by its depth at interface 1, the (001) interface of GaAs under In₀.₅Ga₀.₅P"], "model": "The clean cell has 192 atoms and is 11.3 × 11.3 Å in the plane. It repeats 18 Å of GaAs and 16 Å of In₀.₅Ga₀.₅P, with no vacuum. The cell is a coherent (001) superlattice of 18 Å of GaAs and 16 Å of In₀.₅Ga₀.₅P, with GaAs's r²SCAN lattice constant in the plane (a = 5.668 Å). The In₀.₅Ga₀.₅P is compressed by 0.2%. An alloy is ordered, so that each site's four neighbours have their sublattice's mean composition, and its band edges differ somewhat from a random one's. Both interfaces have Ga–P bonds. It was built from the ideal lattices, and r²SCAN relaxed its atoms and its period.", "method": "Plane-wave PAW DFT in our DFT code, with waves that fade out about a cutoff of 510 eV and end at 561, the one k-point (¼, ¼, ¼) and 0.01 eV of Gaussian smearing. The meta-GGA r²SCAN and the screened hybrid HSE06 each relaxed all the atoms, at a fixed lattice. The learned potential PET-MAD, which knows no charge, relaxed 46 starts near this site and proposed 16 forms. Rough neutral single points, and then the relaxed states' orbitals, suggested which charges could be stable with the Fermi level between about -0.2 and 1.5 eV on HSE06's scale below. No charge past ±4 was tried, nor past ±2 in a cell that differs from the clean one only by an O atom or an added H. r²SCAN relaxed the likeliest forms, and some that were built by rule, with the charge +2, +1, 0, −1 or −2. In each charge that it held, it also relaxed any new form among the lowest two that another learned potential found from those forms and 32 or more distortions. That search had two rounds, whose starts and forms are counted together, repeats included. The second had more and other distortions, and handed up to twice as many forms to r²SCAN. HSE06 relaxed the lowest of them and further starts, with the charge +2, +1, 0, −1 or −2. Each charge's lowest state was then solved again, in every functional, with a free spin and a search for lower electronic states. A charge counts only if it stays at the defect. Its periodic images are removed by this study's own solution of Komsa and Pasquarello's model, with a Gaussian charge and a fitted dipole between layers of calculated permittivity, lined up at the far atoms. As a check, HSE06 relaxed each state again in a cell of twice the area, without that search. A layer's band edges are calculated apart, in the same functional on a k-mesh, and lined up by the potential at its inner atoms. They are the bulk material's, and lack a thin layer's confinement, though a monolayer's are those of the lone sheet. A crystal's have r²SCAN's shift from spin–orbit coupling, which nothing else has, and a glass's lie in the tails of its bands. No energy has vibrations or temperature.", "known_errors": "Against 10 measured levels of dangling bonds at Si and SiC under SiO₂, HSE06 was 0.58 eV off on average (28% of the gap). That failed our check, as it did no better between like cases than predicting no change. On Si its +1/0 levels were on average 0.31 eV too low (28%), and its 0/−1 levels 0.13 eV too high (12%). On SiC those of a C adatom over a second-layer C, which may not be the measured centre, were 2.01 eV too high (62%). Against 46 measured levels of main-group defects in bulk crystals, placed in the middle of such stacks' channels, HSE06 gave a value for 43, and was 0.13 eV off on average (7% of the gap). That missed our marks, but beat predicting no change between like cases. Against 24 measured levels of transition metals placed likewise, HSE06 was 0.18 eV off on average (13% of the gap). That passed our check. Against 7 measured valence offsets of heterojunctions, HSE06 was 0.12 eV off on average (23% of their size). That missed our marks, but beat predicting no change between like cases. HSE06's isotropic hyperfine couplings were a median of 22% from 9 measured ones. That missed our marks, but beat predicting no change between like cases. A 4×4 k-mesh moved r²SCAN's formation energies of seven defects by up to 0.03 eV (about 1%) in a stack on Si that is 12 Å wide, and a Si vacancy's by 0.18 eV (about 5%) in one of 11 Å. The search for forms had one round unless the method says two, and it can miss a lower one, above all in a glass. After one round, a harder search put some charge over 0.1 eV lower in r²SCAN in 18 of 70 random defects, by 0.55 eV on average (19% of those formation energies) and up to 1.3. After two, a third round did so in 8 of 50 others, by 0.47 eV on average (23% of those formation energies) and up to 1.0. A state with fewer than two unpaired electrons had our DFT code's light search for lower electronic states, and its standard one lowered none of 180 such states. In 139 defects, VASP's r²SCAN levels on the same structures differed by 0.02 eV on average (0.8% of the first layer's HSE06 gap).", "notes": ["At a level outside the gap of GaAs, one of the two charges would in time give its carrier to those bands. It stays at the defect here, since this thin cell's gap is wider or its own atoms hold it."], "conventions": "Edges, levels and orbitals count from each functional's own valence edge of GaAs, where that layer comes nearest to the defect. A formation energy has the Fermi level there, and exchanges atoms with grey As and α-Ga. A solid element has its r²SCAN structure, with rVV10 for As, a dense k-mesh, and no spin unless it's Cr, Mn, Fe, Co or Ni. A hybrid's energy for a metal is a doubtful zero, as the program often warned there of an unstable state, and its search lowered Co and Ni by 0.1 to 0.3 eV an atom. Atoms keep their numbers in the clean stack. The near atoms' places count from the defect's centre, with z across the layers. Each is at its periodic image nearest that, so a bond may cross the cell's edge. An IAO charge is an atom's charge in our DFT code's intrinsic atomic orbitals. A distortion includes any shift of whole layers against each other, which so small a cell can exaggerate.", "the_site_in_the_clean_stack_in_HSE06": {"atoms": [{"atom": "Ga69", "bonds_angstrom": ["As 2.456", "As 2.456", "As 2.456", "As 2.456"], "bond_angles_degrees": [109.3, 109.3, 109.3, 109.5, 109.6, 109.7], "iao_charge": 0.08}]}, "band_edges_eV": {"HSE06": {"GaAs": {"valence": 0.0, "conduction": 1.25}, "In₀.₅Ga₀.₅P": {"valence": -0.35, "conduction": 1.4}}, "HISS": {"GaAs": {"valence": 0.0, "conduction": 1.62}, "In₀.₅Ga₀.₅P": {"valence": -0.38, "conduction": 1.76}}, "TASK": {"GaAs": {"valence": 0.0, "conduction": 1.56}, "In₀.₅Ga₀.₅P": {"valence": -0.33, "conduction": 1.79}}, "r²SCAN": {"GaAs": {"valence": 0.0, "conduction": 0.85}, "In₀.₅Ga₀.₅P": {"valence": -0.31, "conduction": 1.05}}, "G₀W₀ from HSE06, in the bulk crystal, on HSE06's scale, with no like correction to the defect's levels": {"known_error": "G₀W₀'s edges aren't shown to be better than the hybrids'. It has no vertex terms or vibrations, its gap of Si is 1.41 eV, or 26% over the 1.12 measured at room temperature, and a start from r²SCAN made seven crystals' gaps 6 to 15% narrower.", "GaAs": {"valence": -0.58, "conduction": 0.91}, "In₀.₅Ga₀.₅P": {"valence": -0.95, "conduction": 1.04}}}, "lowest held charges as the Fermi level rises through the gap of GaAs": {"HSE06": ["+2", "+1", "0"], "HISS": ["+2", "+1", "0"], "TASK": ["+2", "+1", "0"], "r²SCAN": ["+2", "+1", "0"]}, "charge_transition_levels": [{"charges": "+2/+1", "eV": {"HSE06": 0.35, "HISS": 0.52, "TASK": 0.28, "r²SCAN": 0.08}, "against GaAs": {"in the gap": ["HSE06", "HISS", "TASK", "r²SCAN"]}, "in_HSE06": {"both_charges_can_be_the_lowest": true, "mass_weighted_distortion_angstrom_root_u": 1.9, "from the edges of GaAs, eV": {"over_valence": 0.35, "under_conduction": 0.9}, "from the edges of In₀.₅Ga₀.₅P, eV": {"over_valence": 0.7, "under_conduction": 1.06}, "at the fixed atoms of charge +2": {"vertical_level_eV": 0.51, "relaxation_energy_eV": 0.17}, "at the fixed atoms of charge +1": {"vertical_level_eV": 0.18, "relaxation_energy_eV": 0.16}, "eV in a cell of twice the area": 0.37}}, {"charges": "+1/0", "eV": {"HSE06": 0.71, "HISS": 0.91, "TASK": 0.69, "r²SCAN": 0.47}, "against GaAs": {"in the gap": ["HSE06", "HISS", "TASK", "r²SCAN"]}, "in_HSE06": {"both_charges_can_be_the_lowest": true, "mass_weighted_distortion_angstrom_root_u": 1.6, "from the edges of GaAs, eV": {"over_valence": 0.71, "under_conduction": 0.54}, "from the edges of In₀.₅Ga₀.₅P, eV": {"over_valence": 1.06, "under_conduction": 0.7}, "at the fixed atoms of charge +1": {"vertical_level_eV": 0.83, "relaxation_energy_eV": 0.12}, "at the fixed atoms of charge 0": {"vertical_level_eV": 0.58, "relaxation_energy_eV": 0.12}, "eV in a cell of twice the area": 0.75}}, {"charges": "0/−1", "eV": {"HSE06": 1.63, "HISS": 1.86, "TASK": 1.59, "r²SCAN": 1.4}, "against GaAs": {"over the conduction edge": ["HSE06", "HISS", "TASK", "r²SCAN"]}, "in_HSE06": {"both_charges_can_be_the_lowest": true, "mass_weighted_distortion_angstrom_root_u": 10.0, "note": "The two charges differ in their bonds, so the distortion and any relaxation energy include that rebonding, which may have a barrier.", "from the edges of GaAs, eV": {"over_valence": 1.63, "under_conduction": -0.38}, "from the edges of In₀.₅Ga₀.₅P, eV": {"over_valence": 1.98, "under_conduction": -0.22}, "at the fixed atoms of charge −1": {"vertical_level_eV": 1.11, "relaxation_energy_eV": 0.52}, "eV in a cell of twice the area": 1.67}}], "U = E(q+1) + E(q−1) − 2E(q), in eV, by q": {"+1": {"HSE06": 0.36, "HISS": 0.39, "TASK": 0.41, "r²SCAN": 0.38}, "0": {"HSE06": 0.92, "HISS": 0.94, "TASK": 0.91, "r²SCAN": 0.93}, "−1": {"r²SCAN": -0.04}}, "charge_states": [{"charge": "+2", "formation_energy_eV": {"HSE06": 1.49, "HISS": 1.35, "r²SCAN": 1.89}, "in_HSE06": {"net_spin_moment_mu_B": 0, "atoms": [{"atom": "As193", "bonds_angstrom": {"As57": 2.474, "As61": 2.474, "As77": 2.474, "As73": 2.475}, "bond_angles_degrees": [108.6, 109.5, 109.5, 109.7, 109.7, 109.9], "iao_charge": 0.3}], "new_bonds_angstrom": {"As57–As193": 2.47, "As61–As193": 2.47, "As73–As193": 2.47, "As77–As193": 2.47}, "largest_move_of_a_host_atom_angstrom": {"within 5 Å": 0.07, "beyond": 0.04}, "localised_orbitals": [{"eV": 0.49, "spin": "both", "filling": 0.0, "share_on_the_near_atoms": 0.73, "largest_shares": {"As57": 0.13, "As61": 0.13, "As193": 0.12, "As73": 0.11}}], "included_correction_for_periodic_images_eV": 0.11, "near_atoms_angstrom": {"As193": [0.0, 0.0, 0.04], "As57": [-1.42, 1.42, -1.4], "As61": [1.42, -1.42, -1.4], "As77": [1.43, 1.43, 1.46], "As73": [-1.43, -1.44, 1.46], "Ga54": [0.06, 2.85, -2.84], "Ga49": [-2.85, -0.06, -2.84], "Ga51": [2.85, 0.06, -2.84], "Ga53": [-0.06, -2.86, -2.84], "Ga66": [-2.85, 2.85, 0.08], "Ga67": [2.85, -2.86, 0.08], "Ga68": [2.86, 2.86, -0.03], "Ga65": [-2.86, -2.86, -0.03], "Ga81": [-2.85, 0.05, 2.88], "Ga83": [2.86, -0.06, 2.88], "Ga86": [-0.05, 2.85, 2.93], "Ga85": [0.06, -2.86, 2.93]}}, "change of HSE06's formation energy in a cell of twice the area, eV": -0.01}, {"charge": "+1", "formation_energy_eV": {"HSE06": 1.84, "HISS": 1.88, "r²SCAN": 1.98}, "in_HSE06": {"net_spin_moment_mu_B": 1, "atoms": [{"atom": "As193", "bonds_angstrom": {"As73": 2.521, "As77": 2.522, "As61": 2.556, "As57": 2.558}, "bond_angles_degrees": [108.2, 109.3, 109.3, 109.6, 109.6, 110.8], "iao_charge": 0.22}], "new_bonds_angstrom": {"As57–As193": 2.56, "As61–As193": 2.56, "As73–As193": 2.52, "As77–As193": 2.52}, "largest_move_of_a_host_atom_angstrom": {"within 5 Å": 0.11, "beyond": 0.03}, "hirshfeld_spins": {"As57": 0.17, "As61": 0.17, "As77": 0.11, "As73": 0.11}, "hyperfine_couplings_MHz": [{"atom": "As193", "isotope": "As-75", "isotropic": 2768.1, "principal_values": [2752.7, 2774.7, 2776.9]}, {"atom": "As57", "isotope": "As-75", "isotropic": 249.5, "principal_values": [184.9, 186.7, 376.8]}, {"atom": "As61", "isotope": "As-75", "isotropic": 248.2, "principal_values": [184.0, 185.9, 374.8]}, {"atom": "As77", "isotope": "As-75", "isotropic": 83.4, "principal_values": [40.8, 41.8, 167.6]}], "localised_orbitals": [{"eV": 0.21, "spin": "up", "filling": 1.0, "share_on_the_near_atoms": 0.73, "largest_shares": {"As57": 0.15, "As61": 0.15, "As193": 0.12, "As77": 0.1}}, {"eV": 0.81, "spin": "down", "filling": 0.0, "share_on_the_near_atoms": 0.71, "largest_shares": {"As57": 0.14, "As61": 0.14, "As193": 0.11, "As77": 0.1}}], "included_correction_for_periodic_images_eV": 0.02, "near_atoms_angstrom": {"As193": [0.0, 0.0, 0.02], "As77": [1.44, 1.45, 1.5], "As73": [-1.44, -1.45, 1.5], "As57": [-1.49, 1.48, -1.43], "As61": [1.49, -1.49, -1.43], "Ga68": [2.85, 2.84, 0.0], "Ga54": [0.02, 2.85, -2.84], "Ga49": [-2.86, -0.02, -2.84], "Ga65": [-2.84, -2.85, 0.0], "Ga51": [2.86, 0.02, -2.84], "Ga53": [-0.02, -2.86, -2.84], "Ga81": [-2.85, 0.03, 2.88], "Ga83": [2.86, -0.04, 2.88], "Ga66": [-2.87, 2.87, 0.06], "Ga67": [2.87, -2.87, 0.06], "Ga86": [-0.04, 2.85, 2.92], "Ga85": [0.04, -2.86, 2.92]}}, "change of HSE06's formation energy in a cell of twice the area, eV": 0.02}, {"charge": "0", "formation_energy_eV": {"HSE06": 2.54, "HISS": 2.79, "r²SCAN": 2.44}, "in_HSE06": {"net_spin_moment_mu_B": 0, "atoms": [{"atom": "As193", "bonds_angstrom": {"As73": 2.562, "As77": 2.563, "As57": 2.614, "As61": 2.614}, "bond_angles_degrees": [106.6, 109.1, 109.2, 109.6, 109.7, 112.5], "iao_charge": 0.17}], "new_bonds_angstrom": {"As57–As193": 2.61, "As61–As193": 2.61, "As73–As193": 2.56, "As77–As193": 2.56}, "largest_move_of_a_host_atom_angstrom": {"within 5 Å": 0.18, "beyond": 0.04}, "localised_orbitals": [{"eV": 0.61, "spin": "both", "filling": 1.0, "share_on_the_near_atoms": 0.73, "largest_shares": {"As57": 0.15, "As61": 0.15, "As193": 0.11, "As77": 0.1}}], "included_correction_for_periodic_images_eV": 0.0, "near_atoms_angstrom": {"As193": [0.0, 0.0, 0.0], "As73": [-1.44, -1.46, 1.53], "As77": [1.44, 1.46, 1.53], "As57": [-1.54, 1.54, -1.45], "As61": [1.53, -1.54, -1.45], "Ga68": [2.83, 2.83, 0.02], "Ga65": [-2.83, -2.83, 0.02], "Ga51": [2.86, -0.02, -2.83], "Ga49": [-2.86, 0.02, -2.83], "Ga54": [-0.02, 2.86, -2.83], "Ga53": [0.01, -2.86, -2.83], "Ga83": [2.85, -0.02, 2.87], "Ga81": [-2.85, 0.02, 2.87], "Ga66": [-2.88, 2.88, 0.03], "Ga67": [2.88, -2.88, 0.03], "Ga85": [0.02, -2.86, 2.92], "Ga86": [-0.02, 2.86, 2.92]}}, "change of HSE06's formation energy in a cell of twice the area, eV": 0.06, "higher_forms_without_the_electronic_search": {"r²SCAN": [{"eV_higher": 0.36, "net_spin_moment_mu_B": 0, "new_bonds_angstrom": {"As57–As193": 2.46, "As61–As193": 2.46, "As73–As193": 2.46}}]}}, {"charge": "−1", "formation_energy_eV": {"HSE06": 4.17, "HISS": 4.65, "r²SCAN": 3.84}, "in_HSE06": {"net_spin_moment_mu_B": 1, "atoms": [{"atom": "As193", "bonds_angstrom": {"As73": 2.503, "As61": 2.512, "As57": 2.52}, "bond_angles_degrees": [118.1, 118.7, 121.1], "iao_charge": 0.04}], "new_bonds_angstrom": {"As57–As193": 2.52, "As61–As193": 2.51, "As73–As193": 2.5}, "largest_move_of_a_host_atom_angstrom": {"within 5 Å": 0.27, "beyond": 0.06}, "hirshfeld_spins": {"As193": 0.33, "As57": 0.1, "As61": 0.09, "As73": 0.08}, "hyperfine_couplings_MHz": [{"atom": "As193", "isotope": "As-75", "isotropic": 1110.0, "principal_values": [980.2, 984.5, 1365.3]}, {"atom": "As57", "isotope": "As-75", "isotropic": 142.7, "principal_values": [112.4, 113.7, 202.0]}, {"atom": "As61", "isotope": "As-75", "isotropic": 132.1, "principal_values": [103.0, 104.5, 188.9]}, {"atom": "As77", "isotope": "As-75", "isotropic": 137.9, "principal_values": [130.3, 130.9, 152.5]}], "localised_orbitals": [{"eV": 0.17, "spin": "up", "filling": 1.0, "share_on_the_near_atoms": 0.69, "largest_shares": {"As193": 0.21, "As77": 0.14, "As57": 0.08, "As61": 0.08}}, {"eV": 0.35, "spin": "down", "filling": 1.0, "share_on_the_near_atoms": 0.72, "largest_shares": {"As193": 0.21, "As57": 0.11, "As61": 0.1, "As77": 0.1}}, {"eV": 1.13, "spin": "up", "filling": 1.0, "share_on_the_near_atoms": 0.7, "largest_shares": {"As193": 0.24, "As57": 0.11, "As61": 0.11, "As73": 0.09}}], "included_correction_for_periodic_images_eV": 0.05, "near_atoms_angstrom": {"As193": [-0.6, -0.61, -0.59], "As77": [1.24, 1.26, 1.33], "As57": [-1.53, 1.56, -1.47], "As61": [1.56, -1.54, -1.46], "As73": [-1.49, -1.51, 1.57], "Ga68": [2.75, 2.75, 0.13], "Ga83": [2.78, 0.09, 2.79], "Ga86": [0.09, 2.78, 2.84], "Ga51": [2.88, 0.01, -2.81], "Ga49": [-2.87, 0.03, -2.82], "Ga53": [0.03, -2.87, -2.82], "Ga54": [0.01, 2.88, -2.81], "Ga81": [-2.84, 0.04, 2.88], "Ga65": [-2.86, -2.86, 0.06], "Ga66": [-2.86, 2.9, 0.07], "Ga67": [2.9, -2.86, 0.07], "Ga85": [0.04, -2.85, 2.93]}}, "change of HSE06's formation energy in a cell of twice the area, eV": 0.1, "higher_forms_without_the_electronic_search": {"r²SCAN": [{"eV_higher": 0.13, "net_spin_moment_mu_B": 1, "new_bonds_angstrom": {"As57–As193": 2.54, "As73–As193": 2.51, "As77–As193": 2.5}}]}}], "to_add_to_HSE06's_formation_energies_eV": {"with Ga from GaAs that is in equilibrium with the element As": -0.93, "with As from GaAs that is in equilibrium with the element Ga": 0.93}, "HSE06's levels beyond that range, without the electronic search, eV": {"−1/−2": 1.71}, "agreement_of_the_functionals": {"formation_energies_of_one_sign": "4 of 4"}, "run_times": ["r²SCAN relaxation in our DFT code (192 atoms): 93 s on 16 vCPUs (AMD EPYC).", "search of the defect's forms with the learned potential PET-MAD, 2 runs (192 atoms): 58 to 111 s each on 16 vCPUs (Intel Xeon).", "r²SCAN single point with a search for lower states in our DFT code (192 atoms): 129 s on 32 vCPUs (AMD EPYC).", "r²SCAN rough single points on the proposed forms in our DFT code, 2 runs (192 atoms): 244 to 254 s each on 16 vCPUs (AMD EPYC 9755).", "r²SCAN relaxation in our DFT code, 26 runs (192 atoms): 12 to 27 s each on one H100.", "relaxations with a learned potential, and not DFT, 10 runs (192 atoms): 4 to 9 s each on one shared H100.", "r²SCAN single point with a search for lower states in our DFT code, 5 runs (192 atoms): 14 to 33 s each on one H100.", "HSE06 relaxation in our DFT code (192 atoms): 200 s on 32 vCPUs (AMD EPYC).", "HSE06 single point with a search for lower states in our DFT code (192 atoms): 57 s on one H200.", "HSE06 relaxation in our DFT code, 10 runs (192 to 384 atoms): 17 to 147 s each on one H100.", "HSE06 single point with a search for lower states in our DFT code, 9 runs (192 atoms): 50 to 58 s each on one H100.", "HISS single point with a search for lower states in our DFT code, 4 runs (192 atoms): 63 to 69 s each on one H100.", "HISS single point with a search for lower states in our DFT code (192 atoms): 77 s on one H200.", "TASK single point with a search for lower states in our DFT code, 4 runs (192 atoms): 14 to 19 s each on one H100.", "TASK single point with a search for lower states in our DFT code (192 atoms): 100 s on 32 vCPUs (AMD EPYC)."]}